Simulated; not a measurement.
{"material": "amorphous Al₀.₈Ta₀.₂O₁.₀₃N₀.₄₄ on 4H-SiC", "family": "amorphous insulators on GaN and silicon carbide", "design": {"channel": "4H-SiC", "host": "Al", "guest": "Ta", "share": 0.2, "nitrogen": 0.3}, "what": "one cell of amorphous Al₀.₈Ta₀.₂O₁.₀₃N₀.₄₄", "formula": "Al40Ta10N22O52", "method": "Quenched from the melt with the learned potential PET-MAD, which also gave the vibrations, and relaxed with its cell in r²SCAN (our DFT code). The gap with vibrations is from one snapshot, so its difference from the gap at rest is noisy. A gap is at Γ. It passes over one filled level for every 20 anions, and up to as many empty ones that are spread over fewer than ten atoms. The optical permittivity is from r²SCAN in VASP.", "check_against_measurements": {"summary": "Barriers for holes were compared with 18 photoemission values from three groups, mostly of simple oxides on GaN. A change of insulator within one group's values was 0.63 eV off, against 1.03 eV for predicting no change, but among the metal oxides alone it was hardly better than predicting no change. Barriers for electrons failed the same check (1.6 eV off, no better than no change), and oxynitrides, the interface's own dipole and the other properties are unchecked.", "properties": {"barrier for holes": {"bar": "missed, with an error in a change of 0.63 eV, where 0.5 was allowed and predicting no change gives 1.03", "least_change_taken_as_resolved": "0.65 eV"}}, "failed": {"barrier for electrons": "an error in a change of 1.63 eV, against a bar of 0.50 and 1.60 for predicting no change"}}, "known_limit": "Against 12 measured cases on GaN and SiC, ten of this method's conduction edges were within about 0.8 eV, as often high as low. MgO's was about 3 eV too low, and that of an oxide of Al and Ti 1.5 eV too high. So a change in the barrier for electrons between insulators was no better than predicting none.", "caveats": ["By our own rule, a cell is partly crystallised if its cations' strongest Bragg peak is over half a perfect crystal's. Glassy ones have 0.15 to 0.4 of it, and some lie between.", "The hybrid's gaps of these glasses can miss those of real films by about 2 eV either way. Silica's is 9.9 eV against a measured 8.9 (Afanas'ev and Stesmans, 2000), and MgO's barriers on GaN are 2.3 eV for holes and 0.1 for electrons, against a measured 1.2 and 2.8 (Supardan and colleagues, 2019)."], "quench_ps": 14.7, "partly_crystallised": false, "gap_ev": {"r2scan": 3.575, "hse06": 4.395, "dielectric_dependent_pbe0": 5.372, "dielectric_dependent_pbe0_with_vibrations": 5.078}, "cations": {"Al": {"anions_around": 4.275, "median_bond_angstrom": 1.826}, "Ta": {"anions_around": 5.4, "median_bond_angstrom": 2.037}}, "largest_force_left_ev_angstrom": 0.033, "structure_from_learned_potential": {"lattice_angstrom": [[11.53, 0.0, 0.0], [0.0, 11.53, 0.0], [0.0, 0.0, 11.53]], "sites_fractional": [["Al", 0.7863, 0.5423, 0.2972], ["O", 0.9725, 0.4934, 0.0159], ["O", 0.4547, 0.7199, 0.7167], ["O", 0.0974, 0.3197, 0.9102], ["Al", 0.5482, 0.4489, 0.6907], ["Al", 0.2511, 0.0545, 0.8596], ["O", 0.943, 0.1232, 0.2541], ["Ta", 0.6481, 0.3213, 0.4056], ["Al", 0.932, 0.4516, 0.1562], ["Al", 0.4819, 0.8404, 0.386], ["Al", 0.7597, 0.8288, 0.3249], ["O", 0.3109, 0.086, 0.9946], ["O", 0.6134, 0.8946, 0.3224], ["O", 0.3569, 0.4807, 0.2439], ["O", 0.272, 0.1976, 0.8006], ["Al", 0.6303, 0.1906, 0.6501], ["Al", 0.0292, 0.0948, 0.9961], ["N", 0.1187, 0.4034, 0.1788], ["Al", 0.3807, 0.6314, 0.2811], ["Al", 0.1778, 0.7024, 0.4794], ["N", 0.0899, 0.076, 0.8506], ["Al", 0.6358, 0.9484, 0.1788], ["O", 0.5255, 0.4081, 0.0756], ["N", 0.4992, 0.9514, 0.1111], ["N", 0.2774, 0.944, 0.7488], ["O", 0.11, 0.3863, 0.6795], ["O", 0.7674, 0.917, 0.7248], ["Ta", 0.214, 0.7973, 0.2147], ["O", 0.6796, 0.2937, 0.2188], ["N", 0.1193, 0.1335, 0.614], ["Ta", 0.1936, 0.2298, 0.4918], ["N", 0.3726, 0.7176, 0.1456], ["O", 0.5783, 0.5347, 0.8244], ["Al", 0.0299, 0.8197, 0.0531], ["O", 0.8555, 0.6745, 0.6149], ["O", 0.1156, 0.607, 0.5943], ["O", 0.3896, 0.5737, 0.9338], ["N", 0.3825, 0.2067, 0.174], ["O", 0.8959, 0.9072, 0.335], ["Al", 0.404, 0.8531, 0.7756], ["Al", 0.5127, 0.0016, 0.6149], ["N", 0.1875, 0.8124, 0.0515], ["N", 0.6973, 0.1585, 0.79], ["Ta", 0.1304, 0.945, 0.6638], ["Al", 0.8234, 0.0231, 0.0453], ["Al", 0.7183, 0.4883, 0.8614], ["Ta", 0.7447, 0.7719, 0.9983], ["Al", 0.0406, 0.2452, 0.2235], ["Al", 0.4695, 0.8115, 0.0539], ["Al", 0.2506, 0.968, 0.4017], ["O", 0.8111, 0.6873, 0.3278], ["O", 0.0306, 0.7495, 0.1931], ["O", 0.462, 0.9006, 0.523], ["N", 0.1255, 0.9368, 0.3029], ["O", 0.9332, 0.2774, 0.763], ["Al", 0.671, 0.9986, 0.8185], ["O", 0.9316, 0.7495, 0.9622], ["O", 0.9457, 0.53, 0.2859], ["Al", 0.4964, 0.6592, 0.8601], ["Al", 0.802, 0.1932, 0.246], ["O", 0.5498, 0.1511, 0.9813], ["N", 0.7762, 0.454, 0.7209], ["O", 0.7551, 0.1974, 0.3961], ["O", 0.7372, 0.0676, 0.1646], ["Al", 0.3968, 0.1881, 0.329], ["Al", 0.9989, 0.6732, 0.6694], ["O", 0.9169, 0.4556, 0.5516], ["Al", 0.9491, 0.4252, 0.6986], ["Al", 0.0258, 0.889, 0.431], ["N", 0.7216, 0.3476, 0.9437], ["O", 0.4754, 0.6854, 0.3962], ["O", 0.1754, 0.586, 0.9744], ["O", 0.1167, 0.1769, 0.0991], ["Ta", 0.1006, 0.2211, 0.7607], ["O", 0.8821, 0.1469, 0.9697], ["Ta", 0.1416, 0.4348, 0.015], ["O", 0.7399, 0.8355, 0.4872], ["Al", 0.4572, 0.6352, 0.5757], ["Al", 0.6821, 0.3832, 0.096], ["N", 0.4896, 0.3095, 0.354], ["Ta", 0.7758, 0.5372, 0.5772], ["Ta", 0.2387, 0.4775, 0.5894], ["O", 0.0254, 0.7357, 0.4378], ["O", 0.7392, 0.9412, 0.9443], ["Al", 0.9669, 0.6788, 0.31], ["O", 0.4789, 0.1457, 0.6523], ["Al", 0.8209, 0.2415, 0.8637], ["Al", 0.5994, 0.2508, 0.8871], ["O", 0.9561, 0.9637, 0.5524], ["Al", 0.9878, 0.9825, 0.233], ["N", 0.9709, 0.9664, 0.0748], ["Al", 0.9347, 0.6039, 0.9189], ["O", 0.6586, 0.0581, 0.5692], ["O", 0.0975, 0.2351, 0.3642], ["N", 0.2146, 0.6504, 0.317], ["O", 0.5326, 0.9471, 0.7616], ["Al", 0.2639, 0.2143, 0.069], ["O", 0.3074, 0.6373, 0.5356], ["O", 0.4068, 0.4935, 0.6413], ["Al", 0.289, 0.6884, 0.0005], ["O", 0.3459, 0.8798, 0.3189], ["O", 0.7817, 0.6066, 0.9318], ["O", 0.9026, 0.3072, 0.1836], ["N", 0.7153, 0.4712, 0.4125], ["Al", 0.2042, 0.4824, 0.2955], ["N", 0.7439, 0.825, 0.1509], ["O", 0.0485, 0.8129, 0.7139], ["N", 0.4865, 0.3361, 0.8099], ["Al", 0.4469, 0.3598, 0.203], ["O", 0.3028, 0.3075, 0.6079], ["O", 0.3824, 0.7931, 0.9168], ["Al", 0.3876, 0.2497, 0.7194], ["O", 0.771, 0.4975, 0.1523], ["O", 0.6161, 0.3237, 0.5801], ["O", 0.9837, 0.5638, 0.7816], ["N", 0.589, 0.7389, 0.9671], ["Al", 0.4327, 0.427, 0.9434], ["O", 0.601, 0.5708, 0.5959], ["Ta", 0.7929, 0.951, 0.5742], ["Al", 0.4495, 0.0894, 0.0697], ["N", 0.1811, 0.8775, 0.5212], ["O", 0.3014, 0.3578, 0.0066], ["N", 0.211, 0.4166, 0.4432], ["N", 0.3026, 0.1176, 0.4289]]}, "structure_after_r2scan": {"lattice_angstrom": [[11.594, 0.041, 0.079], [0.041, 11.511, -0.185], [0.079, -0.185, 11.417]], "sites_fractional": [["Al", 0.7862, 0.5453, 0.2987], ["O", 0.9737, 0.4932, 0.0156], ["O", 0.4575, 0.7187, 0.7174], ["O", 0.1004, 0.3198, 0.9069], ["Al", 0.5483, 0.4482, 0.6879], ["Al", 0.2521, 0.0563, 0.8538], ["O", 0.9432, 0.1267, 0.2583], ["Ta", 0.6445, 0.3269, 0.403], ["Al", 0.9303, 0.4509, 0.1548], ["Al", 0.48, 0.8408, 0.3882], ["Al", 0.7574, 0.8318, 0.3297], ["O", 0.3161, 0.086, 0.9872], ["O", 0.6107, 0.8973, 0.3257], ["O", 0.3572, 0.4821, 0.2416], ["O", 0.2729, 0.196, 0.7954], ["Al", 0.6363, 0.1889, 0.6409], ["Al", 0.0301, 0.0926, 0.9934], ["N", 0.1197, 0.4029, 0.1786], ["Al", 0.3794, 0.6334, 0.2804], ["Al", 0.177, 0.7043, 0.4818], ["N", 0.0909, 0.075, 0.8439], ["Al", 0.6362, 0.9515, 0.1829], ["O", 0.5265, 0.4065, 0.075], ["N", 0.5, 0.9548, 0.1157], ["N", 0.2748, 0.9382, 0.7477], ["O", 0.1079, 0.3826, 0.6708], ["O", 0.7453, 0.9115, 0.7373], ["Ta", 0.2109, 0.7982, 0.217], ["O", 0.6811, 0.2967, 0.2182], ["N", 0.1224, 0.1295, 0.6069], ["Ta", 0.1968, 0.2312, 0.489], ["N", 0.3712, 0.7181, 0.1461], ["O", 0.5803, 0.5339, 0.8233], ["Al", 0.0306, 0.8192, 0.0531], ["O", 0.8547, 0.6795, 0.6234], ["O", 0.1153, 0.6058, 0.5923], ["O", 0.3915, 0.5742, 0.9317], ["N", 0.3898, 0.2072, 0.1653], ["O", 0.8941, 0.9097, 0.3409], ["Al", 0.4025, 0.8524, 0.7762], ["Al", 0.5154, 0.9999, 0.618], ["N", 0.188, 0.8146, 0.0533], ["N", 0.7023, 0.1606, 0.7813], ["Ta", 0.1266, 0.9424, 0.671], ["Al", 0.8258, 0.0247, 0.0473], ["Al", 0.718, 0.4867, 0.8609], ["Ta", 0.7437, 0.7755, 0.9979], ["Al", 0.0414, 0.2469, 0.2232], ["Al", 0.4688, 0.8126, 0.0582], ["Al", 0.2481, 0.9686, 0.4062], ["O", 0.811, 0.6906, 0.327], ["O", 0.0301, 0.7488, 0.1924], ["O", 0.4577, 0.8985, 0.5285], ["N", 0.1227, 0.938, 0.3074], ["O", 0.9353, 0.2763, 0.7601], ["Al", 0.6513, 0.0119, 0.839], ["O", 0.9327, 0.7484, 0.9619], ["O", 0.945, 0.5318, 0.2856], ["Al", 0.4985, 0.6605, 0.8607], ["Al", 0.8035, 0.1967, 0.2491], ["O", 0.559, 0.1233, 0.9516], ["N", 0.7797, 0.4535, 0.7188], ["O", 0.7517, 0.2034, 0.3995], ["O", 0.7371, 0.0706, 0.1685], ["Al", 0.4018, 0.1838, 0.3221], ["Al", 0.9987, 0.6708, 0.6723], ["O", 0.9176, 0.4601, 0.5461], ["Al", 0.9478, 0.4228, 0.6929], ["Al", 0.023, 0.8901, 0.438], ["N", 0.7215, 0.3454, 0.942], ["O", 0.4752, 0.6851, 0.3952], ["O", 0.1795, 0.585, 0.9765], ["O", 0.1196, 0.1756, 0.096], ["Ta", 0.1018, 0.2211, 0.7537], ["O", 0.8835, 0.1455, 0.968], ["Ta", 0.1426, 0.4356, 0.0146], ["O", 0.7313, 0.8271, 0.4915], ["Al", 0.4581, 0.6351, 0.5752], ["Al", 0.6826, 0.385, 0.0958], ["N", 0.487, 0.3104, 0.3532], ["Ta", 0.7764, 0.5412, 0.5788], ["Ta", 0.2413, 0.4795, 0.5882], ["O", 0.0236, 0.7361, 0.44], ["O", 0.7356, 0.9458, 0.9513], ["Al", 0.9654, 0.6812, 0.3102], ["O", 0.4839, 0.1472, 0.647], ["Al", 0.823, 0.2377, 0.8604], ["Al", 0.6011, 0.2498, 0.8812], ["O", 0.9502, 0.9572, 0.5669], ["Al", 0.9861, 0.9843, 0.2382], ["N", 0.9721, 0.9676, 0.0759], ["Al", 0.9329, 0.6015, 0.9197], ["O", 0.6612, 0.0498, 0.5665], ["O", 0.1004, 0.2373, 0.3625], ["N", 0.2149, 0.6514, 0.3186], ["O", 0.5227, 0.9526, 0.7669], ["Al", 0.2665, 0.2149, 0.0663], ["O", 0.3072, 0.6383, 0.538], ["O", 0.4085, 0.4935, 0.6382], ["Al", 0.2905, 0.6893, 0.0003], ["O", 0.3439, 0.8781, 0.3225], ["O", 0.7813, 0.6055, 0.9337], ["O", 0.904, 0.3072, 0.1828], ["N", 0.7131, 0.4756, 0.4123], ["Al", 0.2052, 0.4838, 0.2953], ["N", 0.7452, 0.8284, 0.1531], ["O", 0.0502, 0.809, 0.7202], ["N", 0.486, 0.3354, 0.8114], ["Al", 0.4467, 0.3602, 0.2029], ["O", 0.3039, 0.3087, 0.6077], ["O", 0.385, 0.7932, 0.9189], ["Al", 0.3892, 0.2495, 0.7164], ["O", 0.7717, 0.4978, 0.1522], ["O", 0.6138, 0.3258, 0.5803], ["O", 0.9859, 0.5605, 0.7809], ["N", 0.5893, 0.7394, 0.9713], ["Al", 0.4325, 0.4281, 0.9446], ["O", 0.602, 0.571, 0.5972], ["Ta", 0.787, 0.9375, 0.5884], ["Al", 0.4544, 0.0868, 0.0582], ["N", 0.178, 0.877, 0.5222], ["O", 0.3025, 0.3577, 0.0053], ["N", 0.2182, 0.4162, 0.4397], ["N", 0.3052, 0.1182, 0.4229]]}, "run_times": ["r²SCAN and HSE06 on the channel's crystal in our DFT code (8 atoms): 8 s on 16 vCPUs (Intel Xeon).", "melt, quench and vibrations of the glass with PET-MAD, 6 runs (124 atoms): 1,447 to 2,969 s each on 4 vCPUs (AMD EPYC, Intel Xeon).", "r²SCAN relaxation of the glass in our DFT code, 6 runs (124 atoms): 141 to 266 s each on 16 vCPUs (AMD EPYC, Intel Xeon).", "levels of the glass in our DFT code, once with HSE06 and twice with dielectric-dependent PBE0, 6 runs (124 atoms): 169 to 271 s each on 16 vCPUs (AMD EPYC).", "melt and quench of the insulator on the channel with PET-MAD, 10 runs (290 atoms): 763 to 2,553 s each on 16 vCPUs (AMD EPYC, Intel Xeon).", "r²SCAN relaxation of the stack in our DFT code, 10 runs (386 atoms): 167 to 504 s each on 16 vCPUs (AMD EPYC, Intel Xeon)."]}